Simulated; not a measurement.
{"formula": "CuMgVO4", "space_group": "Cmcm", "property": "point defect", "of": {"defect": "interstitial H"}, "method": {"name": "r²SCAN supercell at one k-point, searched from several starting structures in PBEsol, corrected for its size, and set against HSE06's band edges", "program": "VASP 6.6.1, with our DFT code for the band edges and the permittivity, and pydefect 0.10.1 for the correction"}, "notes": ["Charges from +1 to −1 were calculated, in a supercell of 84 atoms whose images lie 9.6 Å apart. There, at one mean-value k-point, away from Γ, VASP relaxed 13 defect structures with PBEsol, and then, with r²SCAN, the best at each charge that the defect held. A relaxation stops, often at its first step in the second functional, once it is predicted to gain under 4 meV more in the first or 8 meV in the second, and that gain is counted. One that runs out of steps may have up to 50 meV left. The size correction (after Kumagai and Oba) uses a static permittivity of 9.6 to 16.5 by axis.", "H₂ and O₂ are taken as no richer than at 1000 K and 1 bar, and all else is at 0 K. Steam and hydrogen's other gaseous compounds are counted only as solids at 0 K, so in a crystal that hydrogen reduces easily the true formation energy is higher.", "Only its likeliest places were calculated, so a lower one may have been missed. Only the nearest neighbours are listed, so longer bonds may be left out. In such a compound of V, HSE06's gap may be too wide as well as too narrow, and the levels' depths err with it. The edges' error also passes into the formation energies of charged states, and of those with a shallow or localised carrier.", "The remaining notes are on the crystal's structure and ground state.", "r²SCAN binds monovalent Cu in oxides too weakly against divalent Cu and the metal, by about 0.1 eV for each Cu atom in our test against measurement. So it makes Cu₂O unstable against CuO and Cu, though the real one is stable.", "r²SCAN puts Cu's and Ag's filled d levels too high, so such a compound's gap is typically 0.8 to 1.5 eV too narrow, and can close."], "values": {"host_band_gap_eV": 2.64, "stable_charges": [1, 0], "transition_levels": [{"charges": "+1/0", "above_valence_band_eV": 1.42, "below_conduction_band_eV": 1.21}], "formation_energy_with_fermi_level_at_valence_band_top_eV": {"+1": -0.01, "0": 1.42, "-1": 4.36}, "formation_energy_with_fermi_level_in_mid_gap_eV": 1.31, "growth_for_these_energies": {"favours_the_defect": "most", "chemical_potentials_from_elements_at_0_K_eV": {"H": -0.8}, "in_equilibrium_with": ["the phases into which the crystal would decompose, in its place", "elemental Cu", "solid CuO from the Materials Project", "solid H₂O from the Materials Project"]}, "unpaired_electrons": {"+1": 0, "0": 1}, "capture_of_a_carrier": {"charge_before": 0, "captures": "hole", "zero_phonon_line_eV": 1.42, "relaxation_energy_eV": 0.62, "mean_phonon_energy_meV": 65, "huang_rhys_factor": 9.5, "classical_barrier_to_nonradiative_capture_eV": 0.27, "emission_peak_if_radiative_eV": 0.81, "emission_width_at_300_K_eV": 0.51}}, "structure": {"cell": {"a": 5.7, "b": 8.624, "c": 6.246}, "sites": [["Cu", "4c", 0, 0.3362, 0.25], ["Mg", "4a", 0, 0, 0], ["V", "4c", 0, 0.6436, 0.25], ["O", "8f", 0, 0.2412, 0.5299], ["O", "8g", 0.2479, 0.0231, 0.25]], "relaxed_in": "r²SCAN", "starting_structure": "a calculated one from the Materials Project"}, "ground_state": {"method": "r²SCAN", "program": "our DFT code", "energy_above_hull_meV_per_atom": 19, "magnetic_order": "none"}, "notes_on_the_results": {"notes": ["Aligned by the mean electrostatic potential, HSE06's valence-band top lies 0.94 eV below r²SCAN's, and its conduction-band bottom 0.35 eV above r²SCAN's, whose gap is 1.35 eV with the supercell's settings. Unless it is said below, a deep level stays put while those edges move, so its depth changes by that edge's shift.", "No negative state was found to be stable in the gap (though the crossing (0/−1) lies only 0.31 eV inside the conduction band).", "At a charge of +1, it has 1 O at 1.09 Å. At a charge of 0, with one unpaired electron and 84% of the atoms' spin on one V, it has 1 O at 1.02 Å.", "At a charge of −1 it or the atoms near it can rearrange, but the best such structure that was found misses being stable by 0.31 eV where it comes nearest: it has 2 V at 1.90 Å, 2 Cu at 1.95 Å and 4 O at 2.26 Å.", "These energies put the crystal 19 meV per atom above its competing phases of other formulas, which is within the functional's error, so it is taken as level with them, which narrows the chemical potentials' range or fixes them. From H₂ gas at 1000 K and 1 bar, whatever else that would form, H⁺ costs −0.09 eV with the Fermi level at the valence-band top.", "At a charge of 0 the defect can capture a hole from the valence-band top, which frees 1.42 eV. The atoms then move, by 2.2 amu^½ Å in mass-weighted distance, and give 0.62 eV to phonons, so the emission peaks at 0.81 eV. Of that relaxation, 0.18 eV is the correction for the cell's size, mostly for the ions' polarisation beyond it. The motion and its forces are only those within the cell. By the forces that set off that motion, the phonons' mean energy is 65 meV, and so the Huang–Rhys factor is 9.5. That makes the band 0.47 eV wide at half its height in the cold, and 0.51 eV at 300 K. The two states' parabolas cross 0.27 eV up, which is the classical barrier to capture without light. Any error in HSE06's gap passes into these energies. Stiff modes rule the phonons' mean energy, so the Huang–Rhys factor is a lower bound. The hole is taken from its band's edge, though by this method it first traps itself in this crystal, by 0.19 eV, which would lower the zero-phonon line by as much. In our tests in GaN, this method's emission peaks were 0.15 to 0.9 eV too low."], "on_the_method": {"known_error": "This sort of defect wasn't checked systematically, but donors' levels deeper than 0.1 eV were 0.4 eV from measured ones on average, and anion vacancies' 0.6 eV; formation energies were 0.5 eV off for Schottky and Frenkel pairs, nearly all in halides, and a like calculation of neutral oxygen vacancies was 0.8 eV off."}}, "run_times": {"this_property": ["Our DFT code, r²SCAN single point (14 atoms, 60 k-points): 9 s on 4 vCPUs (AMD EPYC).", "Our DFT code, HSE06 single point with band energies (14 atoms, 180 k-points, bands at 3 k-points): 1.7 min on 16 vCPUs (AMD EPYC).", "Our DFT code, r²SCAN single point with band energies (14 atoms, 180 k-points, bands at 4 k-points): 14 s on 4 vCPUs (AMD EPYC).", "Our DFT code, r²SCAN DFPT Γ-point phonons, permittivity and Born charges with their ground state (14 atoms, 128 k-points, further k-points of its own for the field's response): 36 s on 16 vCPUs (AMD EPYC).", "pydefect, finite-size charge corrections, 15 runs: 2 to 3 s each on 4 vCPUs (AMD EPYC), summing to 32 s.", "Its runs, timed or not, include those on the perfect crystal, and any on an element, but not those behind its hull of competing phases."]}}